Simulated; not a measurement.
{"formula": "BaCa2Mg", "space_group": "P4mm", "property": "Bader charges", "method": {"name": "r²SCAN, with Bader's analysis of the density", "program": "our DFT code", "known_error": "In our tests on over 100 crystals, our DFT code's and VASP's mean charges of an element differed by 0.01 e in the median, and by about 0.3 e at most, in perchlorates, where our DFT code's match a calculation with all the electrons."}, "notes": ["Sites are numbered by element in the order of the structure's list, and are given only where an element's atoms differ by 0.05 e or more.", "A Bader charge is not an oxidation state: in a salt it's usually smaller, and in an alloy it also counts how the atoms share the space.", "Our own script averages the atoms' charges, and gives any maximum of the density on a bond between two like atoms of a non-metal or metalloid to those atoms.", "Electrons between the atoms, as in an electride, count as an atom's unless the density has a maximum there."], "structure": {"cell": {"a": 4.251, "c": 9.398}, "sites": [["Ba", "1a", 0, 0, 0], ["Ca", "1a", 0, 0, 0.4225], ["Ca", "1b", 0.5, 0.5, 0.676], ["Mg", "1b", 0.5, 0.5, 0.248]], "relaxed_in": "r²SCAN", "starting_structure": "a calculated one from the Alexandria database"}, "values": {"mean_charges_e": {"Ba": 0.78, "Ca": 0.44, "Mg": -1.66}, "charges_of_unlike_sites_e": {"Ca1": 0.98, "Ca2": -0.1}, "mean_basin_volumes_Å3": {"Ba": 40.5, "Ca": 36.6, "Mg": 56.1}}, "ground_state": {"method": "r²SCAN", "program": "our DFT code", "energy_above_hull_meV_per_atom": 31, "magnetic_order": "none"}, "run_times": {"this_property": ["Our DFT code, r²SCAN single point with Bader charges (4 atoms, 1,210 k-points): 14 s on 4 vCPUs (AMD EPYC)."]}}